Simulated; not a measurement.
{"stack_from_the_bottom_up": "Mo(110) | 11 atomic planes of Ta-terminated rock-salt TaN(111) | Mo(110)", "subject": "The electrical resistance and the adhesion of a thin crystalline layer between two conductors, as at the floor of a via in a chip's wiring.", "series": ["Conductors on both sides of 11 atomic planes of Ta-terminated rock-salt TaN(111) (what changes is the conductor, and with it the match of the lattices)", "Films of Ta-terminated rock-salt TaN(111) between two crystals of Mo(110) (what changes is the film's thickness)"], "method": {"structure": "Plane-wave PAW r²SCAN in our DFT code, at 0 K, with a smooth cutoff centred on 510 eV and no spin–orbit coupling. The slab has 115 atoms and 42 Å², with vacuum beyond it and a dipole correction. Its crystals share one plane lattice, at which each bulk was relaxed along the normal. Each lead's outer planes keep that bulk's spacing, and the upper ones move as one block. The rest was relaxed with 20 k-points in the plane and 0.2 eV of Gaussian smearing, without spin.", "search": "The learned potentials PET-MAD-XS and PET-MAD proposed forms, in 585 relaxations and short anneals. Those varied each crystal's translation and twin, and the number of each lead's atoms at its face (by whole formula units), which come from or go to its bulk. 2 of 2 independent searches ended within 0.01 J/m² of PET-MAD's lowest. r²SCAN relaxed 3 forms, and the lowest that kept both leads' crystals whole is given. The faces, their terminations and orientation, and the repeat were chosen, and not searched. The interfaces were kept sharp, so mixing and reaction weren't tried. A separate search, which let N move, follows the structure.", "resistance": "Landauer transmission at zero bias between two semi-infinite perfect crystals, from plane-wave PAW DFT in our DFT code, in r²SCAN, PBEsol and LAK (the meta-GGA of Lebeda, Aschebrock and Kümmel), all on one structure. The junction's potential comes from a slab of 175 atoms, with about 15 Å or more of each crystal, k-points that span 38 Å or more, a Gaussian smearing of 0.1 eV and no search for lower electronic states. Each crystal's potential comes from a bulk run of its own. The plane waves fade out smoothly around 510 eV in r²SCAN, 480 eV in PBEsol and 570 eV in LAK. The conductance per area, G, is averaged over the electrons' energies at 300 K, with the atoms at rest, and is summed over 110 inequivalent k-points in r²SCAN, on a fixed mesh of 18×12. With G₁ and G₂ the perfect crystals' ballistic conductances, the specific resistance is 1/G − (1/G₁ + 1/G₂)/2, a formula that takes the arriving electrons' directions to be randomised. 1 fΩ m² is 10⁻¹⁵ Ω m².", "adhesion": "The work of adhesion parts two materials. A bare lead is left with a perfect, pure face, for which any atoms come from or go to its bulk, and a film stays on its other side. The stack has the same layers from both ends, so only its upper side was parted. Each half keeps the stack's plane lattice, and was shaken and relaxed by r²SCAN, with no search for reconstructions. The energies are single points with 40 k-points and 0.15 eV of smearing, extrapolated to none, each with a search for lower electronic states, which tries other magnetic orders in r²SCAN only. PBEsol and RPBE use r²SCAN's structures, scaled evenly to their own mean volume of the two leads."}, "checks_and_errors": {"resistance": "This method missed its lab check. On sharp joins of 27 pairs of elemental metals, the main method differed from the resistances measured in cold, mostly sputtered multilayers by a factor of 1.8 on average, with 16 too high, and several off by over threefold. A magnet counted by a quarter of the sum of its two spins' resistances. Without the 4 pairs that mix most in those samples the mean factor was 1.6. Where two pairs' measurements differ by over 75%, it ordered them rightly 83% of the time. Through a layer of h-BN it was many orders of magnitude under the one measurement, whose transferred sheet may not have been in clean contact. We found no usable measurement for a conducting liner, a residue or a compound's join. As a second code, SIESTA with TBtrans repeated 88 of our smaller junctions in PBEsol, on the same structures and by the same formula. Of those, 53 had a liner or residue, and 81 were drawn at random. It gave no result on 2 more. It hadn't finished 2 more. Our DFT code's whole resistance differed from SIESTA's by a median 1.9%, and by at most 17%.", "adhesion": "Works of adhesion missed our lab check, on 12 similar pairs, nearly all with Cu. Clean cells at 0 K differed from the measurements, most of which were made hot, by 99% of their size on average (10 too high).", "our_tests_of_these_stacks": "In 12 stacks, longer leads with refined k-points moved the resistance by under 4%, but by 9% through graphene. In eight, denser k-points moved the work by under 1%. Relaxing 4 Å more of each lead moved the work by up to 3%, and the resistance by up to 4% in six joins and by 5, 9 and 21% through three crystalline films. In 11 such stacks drawn at random, a search of twice the effort from another seed found a form over 0.01 J/m² lower once, by 0.08 J/m². The match matters more: Mo(001) | TiN(001) | Mo(001) had about three times the resistance and twice the adhesion with Mo[100] along TiN[110], atom for atom, as with their cube axes aligned, at 8:9 cells.", "limits": "The film has no vacancies or grain boundaries, and its atoms are at rest, so it lacks a real film's own resistivity, and its resistance needn't rise with its thickness. A real liner is often amorphous, off its formula or oxidised. A small repeat has no widely spaced misfit dislocations, and fixes the crystals' orientation and strain. The given work keeps TaN's Ta face ideal, both in the stack and bare, though the bare face is only a local minimum. "}, "layers_in_r²SCAN": {"lower Mo": {"crystal": "bcc", "surface_cells": 6, "principal_strains_in_the_plane_percent": [0.2, -0.4], "strain_along_the_normal_percent": 0.1}, "TaN": {"crystal": "rock salt", "surface_cells": 5, "principal_strains_in_the_plane_percent": [0.9, -0.5], "height_from_its_lowest_atom_to_its_highest_A": 12.86, "mean_and_largest_distance_of_an_atom_from_its_crystal's_site_A": [0.26, 0.46], "least_angle_between_its_closest_rows_of_metal_atoms_and_those_of_the_crystal_below_deg": 19}, "upper Mo": {"crystal": "bcc", "surface_cells": 6, "principal_strains_in_the_plane_percent": [0.2, -0.4], "strain_along_the_normal_percent": 0.1, "least_angle_between_its_closest_rows_of_metal_atoms_and_those_of_the_crystal_below_deg": 19}, "atoms_added_to_the_lower_and_the_upper_lead's_perfect_face": [0, 0]}, "resistance": {"by_method": {"r²SCAN": {"specific_resistance_fOhm_m2": 2.69, "conductance_per_fOhm_m2": 0.282, "perfect_crystal's_ballistic_conductance_per_fOhm_m2": 1.17, "percent_of_channels_reflected": 76.0, "change_in_the_resistance_on_every_other_k_point_percent": 3.4}, "PBEsol": {"specific_resistance_fOhm_m2": 2.55, "conductance_per_fOhm_m2": 0.297, "perfect_crystal's_ballistic_conductance_per_fOhm_m2": 1.22, "percent_of_channels_reflected": 75.7, "change_in_the_resistance_on_every_other_k_point_percent": 1.1}, "LAK": {"specific_resistance_fOhm_m2": 2.82, "conductance_per_fOhm_m2": 0.2689, "perfect_crystal's_ballistic_conductance_per_fOhm_m2": 1.11, "percent_of_channels_reflected": 75.8, "change_in_the_resistance_on_every_other_k_point_percent": 4.7}}, "range_across_methods_as_percent_of_their_mean": 10.1, "what_it_adds_to_a_via_of_10_by_10_nm_in_r²SCAN_ohm": 26.9}, "adhesion": {"TaN | upper Mo": {"work_of_adhesion_J_m2": {"r²SCAN": 5.22, "PBEsol": 5.42, "RPBE": 4.58}, "work_functions_of_the_parted_faces_in_r²SCAN_eV": {"lower half": 4.96, "upper half": 4.53}}}, "with_copper_for_comparison": {"Cu(111) | 11 atomic planes of Ta-terminated rock-salt TaN(111) | Cu(111)": {"specific_resistance_fOhm_m2": {"r²SCAN": 3.07, "PBEsol": 2.88, "LAK": 3.14}, "work_of_adhesion_J_m2": {"r²SCAN": 4.03, "PBEsol": 4.28, "RPBE": 3.31}, "notes": ["These values are for the TaN's ideal Ta face. The lowest form that we found with N moved out from beneath such a face (3 N at the lower face and 3 N at the upper face, where each plane has 9 sites) is 0.44 J/m² lower in r²SCAN (6% of the two interfaces' summed works). Single points by PBEsol put it 0.01 higher. Its resistance in fΩ m² is 3.6 in r²SCAN, 3.09 in PBEsol and 3.86 in LAK. Parting that form where it has such N takes 2.41 J/m² in r²SCAN, counted to bare TaN that keeps the moved N, and not to the ideal bare face, which mostly lies higher."]}}, "bonds_and_charges_in_r²SCAN": {"lower Mo | TaN": {"spacing_of_the_two_first_layers_A": 2.39, "their_ranges_of_heights_A": [0.03, 0.16], "pairs_of_the_two_materials": {"Mo-N": {"shortest_A": 3.75}, "Mo-Ta": {"shortest_A": 2.63, "within_3.48_A": {"per_nm2": 40.4, "mean_A": 3.01}}}, "atoms_at_the_interface": {"lower Mo": {"Mo": {"atoms": 6, "mean_bader_charge_e": -0.13}}, "TaN": {"Ta": {"atoms": 5, "mean_bader_charge_e": 1.04}}}}, "TaN | upper Mo": {"spacing_of_the_two_first_layers_A": 2.39, "their_ranges_of_heights_A": [0.16, 0.03], "pairs_of_the_two_materials": {"N-Mo": {"shortest_A": 3.75}, "Ta-Mo": {"shortest_A": 2.63, "within_3.48_A": {"per_nm2": 40.4, "mean_A": 3.01}}}, "atoms_at_the_interface": {"TaN": {"Ta": {"atoms": 5, "mean_bader_charge_e": 1.04}}, "upper Mo": {"Mo": {"atoms": 6, "mean_bader_charge_e": -0.13}}}}, "the leads' deeper relaxed planes": {"lower Mo": {"Mo": {"atoms": 12, "mean_bader_charge_e": 0.01}}, "upper Mo": {"Mo": {"atoms": 12, "mean_bader_charge_e": 0.01}}}, "net_bader_charge_e_per_nm2": {"lower Mo": -1.9, "TaN": 3.7, "upper Mo": -1.9}}, "notes": ["These values are for the TaN's ideal Ta face. The lowest form that we found with N moved out from beneath such a face (2 N at the lower face and 2 N at the upper face, where each plane has 5 sites) is 1.01 J/m² lower in r²SCAN (10% of the two interfaces' summed works). Its resistance in fΩ m² is 4.26 in r²SCAN, 3.87 in PBEsol and 4.45 in LAK. Parting that form where it has such N takes 3.88 J/m² in r²SCAN, counted to bare TaN that keeps the moved N, and not to the ideal bare face, which mostly lies higher."], "structure": {"about": "The relaxed slab. Its first 12 atoms and its next 12 are perfect crystal, which the lower and the upper lead continue.", "cell_A": [[5.4331, 0.0, 0.0], [-2.7166, 7.7359, 0.0], [0.0, 0.0, 49.0]], "atoms_A": [["Mo", 1.824, 2.62, 8.73], ["Mo", 0.918, 5.198, 8.73], ["Mo", 2.729, 0.041, 8.73], ["Mo", -0.893, 2.62, 8.73], ["Mo", -1.798, 5.198, 8.73], ["Mo", 0.013, 0.041, 8.73], ["Mo", 2.729, 3.909, 6.5], ["Mo", 1.824, 6.488, 6.5], ["Mo", 3.635, 1.33, 6.5], ["Mo", 0.013, 3.909, 6.5], ["Mo", -0.893, 6.488, 6.5], ["Mo", 0.918, 1.33, 6.5], ["Mo", -0.574, 3.06, 39.58], ["Mo", -1.48, 5.639, 39.58], ["Mo", 0.331, 0.482, 39.58], ["Mo", 2.142, 3.06, 39.58], ["Mo", 1.237, 5.639, 39.58], ["Mo", 3.048, 0.482, 39.58], ["Mo", 3.953, 1.771, 41.81], ["Mo", 3.048, 4.35, 41.81], ["Mo", 2.142, 6.928, 41.81], ["Mo", 1.237, 1.771, 41.81], ["Mo", 0.331, 4.35, 41.81], ["Mo", -0.574, 6.928, 41.81], ["Ta", 1.25, 3.832, 17.847], ["Ta", 4.046, 2.403, 17.756], ["Ta", 1.361, 0.689, 17.891], ["Ta", 1.126, 6.983, 17.873], ["Ta", -1.575, 5.379, 17.726], ["N", 0.309, 2.275, 19.072], ["N", 3.225, 0.871, 19.17], ["N", 2.938, 6.902, 19.003], ["N", 0.331, 5.389, 19.056], ["N", 3.261, 3.883, 19.209], ["Ta", -0.31, 3.873, 20.465], ["Ta", 2.16, 2.367, 20.231], ["Ta", 5.077, 0.723, 20.418], ["Ta", -0.638, 7.012, 20.228], ["Ta", 2.156, 5.394, 20.416], ["N", 4.014, 2.284, 21.529], ["N", 1.514, 0.826, 21.701], ["N", 1.16, 7.018, 21.456], ["N", -1.354, 5.417, 21.614], ["N", 1.655, 3.779, 21.771], ["Ta", 3.453, 3.781, 23.022], ["Ta", 0.437, 2.391, 22.84], ["Ta", 3.366, 0.722, 22.961], ["Ta", -2.351, 6.994, 22.772], ["Ta", 0.591, 5.387, 22.792], ["N", 2.298, 2.274, 24.068], ["N", -0.138, 0.83, 24.241], ["N", -0.498, 6.897, 23.985], ["N", 2.439, 5.42, 24.156], ["N", -0.059, 3.944, 24.324], ["Ta", 1.794, 3.846, 25.538], ["Ta", 4.228, 2.382, 25.349], ["Ta", 1.723, 0.713, 25.47], ["Ta", 1.424, 7.059, 25.288], ["Ta", -1.146, 5.455, 25.519], ["N", 0.646, 2.278, 26.608], ["N", 3.579, 0.82, 26.781], ["N", -2.212, 7.062, 26.539], ["N", 0.799, 5.422, 26.696], ["N", 3.716, 3.823, 26.853], ["Ta", 0.081, 3.828, 28.081], ["Ta", 2.516, 2.382, 27.892], ["Ta", 0.0, 0.737, 28.08], ["Ta", -0.246, 6.966, 27.845], ["Ta", 2.722, 5.447, 27.895], ["N", 4.368, 2.233, 29.141], ["N", 1.851, 0.829, 29.237], ["N", 1.615, 6.956, 29.101], ["N", -0.888, 5.451, 29.254], ["N", 1.938, 3.939, 29.307], ["Ta", 3.751, 3.857, 30.436], ["Ta", 0.8, 2.415, 30.419], ["Ta", 3.547, 0.7, 30.554], ["Ta", -1.807, 7.009, 30.463], ["Ta", 1.017, 5.461, 30.584], ["Mo", 2.119, 6.927, 32.897], ["Mo", 4.028, 1.847, 32.876], ["Mo", 2.973, 4.402, 32.884], ["Mo", -0.532, 6.937, 32.867], ["Mo", 1.291, 1.688, 32.897], ["Mo", 0.265, 4.31, 32.867], ["Mo", 1.222, 5.649, 35.121], ["Mo", 3.061, 0.472, 35.13], ["Mo", 2.138, 3.061, 35.125], ["Mo", -1.483, 5.639, 35.129], ["Mo", 0.336, 0.48, 35.12], ["Mo", -0.576, 3.065, 35.103], ["Mo", 0.328, 4.348, 37.348], ["Mo", -0.576, 6.928, 37.347], ["Mo", 1.236, 1.772, 37.34], ["Mo", 3.043, 4.352, 37.338], ["Mo", 2.142, 6.929, 37.349], ["Mo", 3.955, 1.771, 37.346], ["Mo", -0.028, 3.901, 15.443], ["Mo", 0.865, 1.413, 15.414], ["Mo", -0.825, 6.528, 15.442], ["Mo", 2.754, 3.91, 15.413], ["Mo", 3.562, 1.255, 15.434], ["Mo", 1.9, 6.434, 15.425], ["Mo", 0.922, 5.198, 13.18], ["Mo", 1.819, 2.621, 13.19], ["Mo", 2.731, 0.036, 13.206], ["Mo", -1.783, 5.189, 13.188], ["Mo", -0.905, 2.63, 13.179], ["Mo", 0.017, 0.041, 13.185], ["Mo", 1.828, 6.486, 10.972], ["Mo", 2.73, 3.909, 10.961], ["Mo", 3.633, 1.33, 10.964], ["Mo", -0.89, 6.49, 10.962], ["Mo", 0.014, 3.91, 10.963], ["Mo", 0.919, 1.33, 10.969]]}, "forms_with_N_moved_into_an_interface": {"method": "A separate search moved N from the plane just beneath either Ta face into the interface, and left vacancies. An N counts as moved if it ends beyond the outer Ta plane's mean height. In 225 relaxations, the learned potentials PET-MAD-XS and PET-MAD varied how many moved, their places and the crystals' translation. r²SCAN relaxed their lowest form for 4 counts of moved N. The share between the two faces is the potentials' choice, and an energy covers both. N wasn't taken from deeper planes or dissolved in a neighbour, so a lower form may well exist, and no barrier was calculated. The single points, transmissions and partings are made as for the given form, and the last two only where this one is lower.", "r²SCAN_energy_over_the_lowest_ideal_form_on_the_relaxations'_k_points_J_m2": {"0 N at the lower face and 1 at the upper": -0.45, "2 N at the lower face and 1 at the upper": -0.89, "2 N at the lower face and 2 at the upper": -1.01, "3 N at the lower face and 2 at the upper": -0.45}, "the_lowest": {"form": "At lower Mo | TaN, 2 N, for a plane's 5, lie 1.1 Å beyond the mean height of the TaN's outer Ta plane, and 2.1 Å from the nearest atom (Mo) of the other material. At TaN | upper Mo, 2 N, for a plane's 5, lie 1.1 Å beyond the mean height of the TaN's outer Ta plane, and 2.1 Å from the nearest atom (Mo) of the other material.", "single_point_energy_over_the_given_form_J_m2": {"r²SCAN": -1.01, "PBEsol": -0.95, "RPBE": -0.95}, "specific_resistance_fOhm_m2": {"r²SCAN": 4.26, "PBEsol": 3.87, "LAK": 4.45}, "work_of_adhesion_with_the_moved_N_left_on_the_TaN_J_m2": {"lower Mo | TaN": {"r²SCAN": 3.88, "PBEsol": 4.27, "RPBE": 3.24}, "TaN | upper Mo": {"r²SCAN": 3.88, "PBEsol": 4.27, "RPBE": 3.24}}, "notes": ["Its work is counted to a bare face that keeps that N, whereas the given form's is counted to the ideal one. So it can be the smaller though this stack is lower, and a cut that takes the N from the TaN wasn't tried.", "The TaN's distortion and the other material's face can change too, so the changes in energy and resistance needn't be the moved N's alone."], "structure": {"about": "The relaxed slab. Its first 12 atoms and its next 12 are perfect crystal, which the lower and the upper lead continue.", "cell_A": [[5.4331, 0.0, 0.0], [-2.7166, 7.7359, 0.0], [0.0, 0.0, 49.0]], "atoms_A": [["Mo", 1.824, 2.62, 8.73], ["Mo", 0.918, 5.198, 8.73], ["Mo", 2.729, 0.041, 8.73], ["Mo", -0.893, 2.62, 8.73], ["Mo", -1.798, 5.198, 8.73], ["Mo", 0.013, 0.041, 8.73], ["Mo", 2.729, 3.909, 6.5], ["Mo", 1.824, 6.488, 6.5], ["Mo", 3.635, 1.33, 6.5], ["Mo", 0.013, 3.909, 6.5], ["Mo", -0.893, 6.488, 6.5], ["Mo", 0.918, 1.33, 6.5], ["Mo", 1.226, 4.812, 39.73], ["Mo", 0.321, 7.391, 39.73], ["Mo", 2.132, 2.233, 39.73], ["Mo", -1.49, 4.812, 39.73], ["Mo", -2.396, 7.391, 39.73], ["Mo", -0.585, 2.233, 39.73], ["Mo", 0.321, 3.523, 41.96], ["Mo", -0.585, 6.101, 41.96], ["Mo", 1.226, 0.944, 41.96], ["Mo", 3.037, 3.523, 41.96], ["Mo", 2.132, 6.101, 41.96], ["Mo", 3.943, 0.944, 41.96], ["Ta", 1.868, 4.437, 18.022], ["Ta", -0.798, 2.889, 17.89], ["Ta", 1.956, 1.359, 18.017], ["Ta", 1.942, 7.564, 18.026], ["Ta", -0.821, 5.984, 17.947], ["N", 1.079, 2.916, 16.86], ["N", 3.702, 1.38, 19.25], ["N", -1.773, 7.508, 16.864], ["N", 0.971, 6.031, 19.243], ["N", 3.717, 4.443, 19.196], ["Ta", 0.187, 4.276, 20.295], ["Ta", 2.661, 2.922, 20.385], ["Ta", 0.138, 1.385, 20.346], ["Ta", -0.026, 7.564, 20.464], ["Ta", 2.884, 6.148, 20.403], ["N", -0.893, 2.958, 21.643], ["N", 2.007, 1.435, 21.803], ["N", 1.878, 7.604, 21.725], ["N", -0.793, 5.827, 21.552], ["N", 1.942, 4.524, 21.735], ["Ta", 3.798, 4.526, 23.06], ["Ta", 0.874, 2.883, 22.964], ["Ta", 3.907, 1.469, 23.075], ["Ta", -1.603, 7.496, 22.872], ["Ta", 0.839, 6.043, 22.911], ["N", 2.737, 2.962, 24.153], ["N", 0.345, 1.277, 24.316], ["N", 0.168, 7.585, 24.23], ["N", 2.707, 6.158, 24.144], ["N", 0.315, 4.471, 24.306], ["Ta", 2.178, 4.551, 25.495], ["Ta", -0.746, 2.908, 25.4], ["Ta", 2.213, 1.391, 25.549], ["Ta", 1.938, 7.675, 25.587], ["Ta", -0.855, 5.965, 25.384], ["N", 1.11, 2.91, 26.725], ["N", 3.845, 1.608, 26.908], ["N", -1.543, 7.566, 26.734], ["N", 1.045, 5.999, 26.657], ["N", -1.488, 4.477, 26.816], ["Ta", 0.39, 4.512, 28.074], ["Ta", 2.865, 3.158, 28.164], ["Ta", 0.168, 1.286, 28.057], ["Ta", 0.362, 7.607, 27.996], ["Ta", 2.914, 6.049, 28.114], ["N", -0.665, 2.991, 29.264], ["N", 2.08, 1.403, 29.217], ["N", 2.107, 7.662, 31.596], ["N", -0.65, 6.055, 29.21], ["N", 1.973, 4.518, 31.601], ["Ta", -1.583, 4.545, 30.57], ["Ta", 1.184, 2.997, 30.438], ["Ta", 3.873, 1.45, 30.512], ["Ta", -1.607, 7.607, 30.434], ["Ta", 1.096, 6.075, 30.443], ["Mo", 1.218, 1.004, 32.907], ["Mo", 0.316, 3.637, 32.939], ["Mo", -0.598, 6.139, 33.045], ["Mo", 3.883, 0.905, 33.222], ["Mo", 3.088, 3.423, 33.03], ["Mo", 2.19, 6.101, 33.013], ["Mo", -2.375, 7.394, 35.297], ["Mo", -0.573, 2.227, 35.26], ["Mo", -1.492, 4.808, 35.232], ["Mo", 0.31, 7.379, 35.281], ["Mo", 2.104, 2.252, 35.263], ["Mo", 1.238, 4.805, 35.267], ["Mo", 2.136, 6.098, 37.49], ["Mo", 3.943, 0.948, 37.498], ["Mo", 3.039, 3.519, 37.491], ["Mo", -0.579, 6.097, 37.503], ["Mo", 1.228, 0.947, 37.501], ["Mo", 0.318, 3.532, 37.5], ["Mo", -0.036, 4.011, 15.43], ["Mo", 0.862, 1.334, 15.447], ["Mo", -0.831, 6.529, 15.239], ["Mo", 2.737, 3.797, 15.521], ["Mo", 3.65, 1.295, 15.415], ["Mo", 1.835, 6.43, 15.553], ["Mo", 0.948, 5.181, 13.197], ["Mo", 1.814, 2.628, 13.194], ["Mo", 2.742, 0.054, 13.179], ["Mo", -1.809, 5.206, 13.2], ["Mo", -0.89, 2.625, 13.228], ["Mo", -0.006, 0.039, 13.163], ["Mo", 1.822, 6.486, 10.96], ["Mo", 2.733, 3.901, 10.96], ["Mo", 3.63, 1.335, 10.957], ["Mo", -0.893, 6.485, 10.962], ["Mo", 0.011, 3.914, 10.969], ["Mo", 0.914, 1.335, 10.97]]}}}, "run_times": ["r²SCAN relaxation of a bulk crystal, in our DFT code, 2 runs (1 to 2 atoms): 5 to 6 s each on 8 vCPUs (AMD EPYC).", "r²SCAN relaxation of the bulk crystals on their common plane lattice, in our DFT code (2 atoms): 66 s on 8 vCPUs (AMD EPYC).", "search for the stack's forms with the learned potentials PET-MAD-XS and PET-MAD, 2 runs (115 atoms): 668 to 1,271 s each on 16 vCPUs (Intel Xeon).", "r²SCAN relaxation of the stack, in our DFT code, 3 runs (115 atoms): 59 to 528 s each on one H200.", "r²SCAN single point, in our DFT code, 2 runs (85 to 115 atoms): 77 to 113 s each on one H200.", "r²SCAN relaxation of one of the parted halves, in our DFT code (85 atoms): 34 s on one H200.", "PBEsol relaxation of a bulk crystal, in our DFT code (1 atoms): 5 s on 8 vCPUs (AMD EPYC).", "PBEsol single point, in our DFT code, 2 runs (85 to 115 atoms): 44 to 57 s each on one H200.", "RPBE relaxation of a bulk crystal, in our DFT code (1 atoms): 5 s on 8 vCPUs (AMD EPYC).", "RPBE single point, in our DFT code, 2 runs (85 to 115 atoms): 45 to 61 s each on one H200.", "r²SCAN relaxation of one of the parted halves, in our DFT code, 3 runs (30 atoms): 81 to 143 s each on 16 vCPUs (AMD EPYC, Intel Xeon).", "r²SCAN single point, in our DFT code, 3 runs (30 atoms): 896 to 1,122 s each on 16 vCPUs (AMD EPYC, Intel Xeon).", "PBEsol single point, in our DFT code, 3 runs (30 atoms): 341 to 470 s each on 16 vCPUs (AMD EPYC, Intel Xeon).", "RPBE single point, in our DFT code, 3 runs (30 atoms): 337 to 401 s each on 16 vCPUs (AMD EPYC, Intel Xeon).", "r²SCAN transmission in our DFT code (175 atoms): 76 s on one H200.", "PBEsol transmission in our DFT code (175 atoms): 74 s on one H200.", "LAK transmission in our DFT code (175 atoms): 89 s on one H200.", "search for forms with N moved into an interface with the learned potentials PET-MAD-XS and PET-MAD (115 atoms): 408 s on 16 vCPUs (Intel Xeon).", "r²SCAN relaxation of the stack, in our DFT code, 4 runs (115 atoms): 56 to 79 s each on one H100.", "r²SCAN single point, in our DFT code, 3 runs (85 to 115 atoms): 89 to 116 s each on one H100.", "PBEsol single point, in our DFT code, 3 runs (85 to 115 atoms): 47 to 67 s each on one H100.", "RPBE single point, in our DFT code, 3 runs (85 to 115 atoms): 49 to 70 s each on one H100.", "r²SCAN relaxation of one of the parted halves, in our DFT code, 2 runs (85 atoms): 30 to 34 s each on one H100.", "r²SCAN single point, in our DFT code, in which at least one calculation stopped for want of memory, 2 runs: 998 to 1,376 s each on 16 vCPUs (Intel Xeon).", "PBEsol single point, in our DFT code, in which at least one calculation stopped for want of memory, 2 runs: 370 to 462 s each on 16 vCPUs (Intel Xeon).", "RPBE single point, in our DFT code, in which at least one calculation stopped for want of memory, 2 runs: 281 to 368 s each on 16 vCPUs (Intel Xeon).", "r²SCAN transmission in our DFT code (175 atoms): 88 s on one H100.", "PBEsol transmission in our DFT code (175 atoms): 86 s on one H100.", "LAK transmission in our DFT code (175 atoms): 129 s on one H100."]}